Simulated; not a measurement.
{"formula": "CsYI4", "space_group": "C2/c", "property": "orbital make-up of the electronic states", "method": {"name": "r²SCAN+rVV10, with Löwdin's projections of the states", "program": "our DFT code", "known_error": "In our tests on 61 crystals, our DFT code and VASP agreed within 0.05 eV on a centre and 1 point on a share nine times in ten, but another choice of orbitals often changes a share by 10 to 60% of itself, and typically moves a centre by 0.1 eV, or by 0.3 for an early metal's d and 0.7 for a metal's p."}, "notes": ["Our DFT code projects the states on free atoms' orbitals, made orthogonal by Löwdin's method, and our own script averages over energy, so counts and shares are approximate.", "A shell's centre is the mean energy of the middle 80% of its filled states, over all its element's atoms, and its marks are the means around their 10% and 90% points. Its count includes its share of the bonds, so a formally empty shell has one too.", "Energies are from the valence-band top, and states are counted down to −17 eV. A shell may have gaps between its marks, so its centre is a mean and needn't be a level. Weight in a distant band can pull a mark far out, and the centre too.", "The shares of the highest filled and the lowest empty state are means over any states that are degenerate with them. Those within 0.3 eV can differ, since a flatter band nearby can outweigh that state.", "The rest of the states lies in shells that aren't named, such as most elements' outer s, or in no orbital, as between the atoms. Most metals' empty p shells aren't projected on, so their neighbours' counts and shares take in part of that weight.", "The empty d shell of Cs isn't projected on, so the other atoms' shares take in part of that weight.", "The d shell of Y is wide enough to take in part of the neighbours' states, so its weight in the filled states can be too high.", "These states are calculated without spin–orbit coupling, which would split Cs 5p and I 5p.", "The remaining notes are on the crystal's structure and ground state.", "The gap of a halide in r²SCAN+rVV10 is typically 25 to 35% too narrow, by our tests.", "With spin–orbit coupling a gap in r²SCAN+rVV10 is usually too narrow, so it needn't be nearer the real one than the gap without."], "caution": "The crystal's structure or ground state is in some doubt; see the notes after the results.", "structure": {"cell": {"a": 11.847, "b": 16.198, "c": 7.7, "beta": 112.11}, "sites": [["Cs", "4e", 0, 0.2154, 0.25], ["Y", "4e", 0, 0.5724, 0.25], ["I", "8f", 0.1524, 0.4333, 0.1719], ["I", "8f", 0.1745, 0.3037, 0.7221]], "relaxed_in": "r²SCAN+rVV10", "starting_structure": "a calculated one from the Alexandria database"}, "values": {"filled_shells": {"Cs 5p": {"electrons_per_atom": 6.0, "centre_eV": -7.39, "lower_mark_eV": -7.4, "upper_mark_eV": -7.3}, "Y 4d": {"electrons_per_atom": 1.8, "centre_eV": null, "lower_mark_eV": null, "upper_mark_eV": -0.8}, "I 5p": {"electrons_per_atom": 5.4, "centre_eV": -1.18, "lower_mark_eV": -2.3, "upper_mark_eV": -0.3}}, "shares_within_0.3_eV_of_the_valence_band_top_percent": {"I 5p": 97, "Y 4d": 1, "the rest": 1}, "shares_within_0.3_eV_of_the_conduction_band_bottom_percent": {"Y 4d": 81, "I 5p": 12, "the rest": 7}, "shares_of_the_highest_filled_state_percent": {"I 5p": 98, "Y 4d": 1, "the rest": 1}, "shares_of_the_lowest_empty_state_percent": {"Y 4d": 79, "I 5p": 10, "the rest": 10}}, "ground_state": {"method": "r²SCAN+rVV10", "program": "our DFT code", "energy_above_hull_meV_per_atom": 70, "magnetic_order": "none"}, "notes_on_the_results": {"notes": ["Part of Y 4d lies far down, among the s bands, which pull its lower mark down to −9.6 eV, and can pull its centre too, which comes out at −2.27 eV, so neither is given as a value.", "The highest energy at which Cs 5p holds most of the states is −7.29 eV, and the next band begins 4.45 eV above that.", "The remaining notes are on the crystal's structure and ground state.", "The crystal's relaxation moved far from the starting structure."]}, "run_times": {"this_property": ["Our DFT code, r²SCAN+rVV10 single point with density of states (12 atoms, 36 k-points, 288-point k-mesh for the density of states): 85 s on 16 vCPUs (Intel Xeon)."]}}